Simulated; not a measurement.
{"formula": "Ba2TbReO6", "space_group": "Fm-3m", "property": "electric field gradients and quadrupole couplings", "method": {"name": "r²SCAN", "program": "our DFT code", "known_error": "In our tests on 74 crystals, none a known magnet or with a U, 83 quadrupole couplings lay typically 10% from the measured ones, but small ones can be far off, and in four salts with nearly degenerate d orbitals Fe's Mössbauer splittings were mostly 1.6 to 3 times too large."}, "notes": ["The gradients are for atoms at rest. Vzz is the tensor's principal value of largest size. A coupling is the size of eQVzz/h, for the isotope's tabulated quadrupole moment Q (Stone, IAEA, INDC(NDS)-0833, 2021).", "Spin–orbit coupling is left out, which can move the gradients at and beside Re. In our tests it moved some heavy elements' by next to nothing, and Bi's in Bi₂Se₃ by over half.", "The gradients are those of the magnetic state, whose order, uneven filling of the orbitals or slight distortion can give a site a gradient or an asymmetry that the structure's symmetry forbids. Where it makes a site's atoms differ, the largest is given. An NQR line leaves out the hyperfine field of that order, which would split it.", "In our tests on five metals of lanthanides with 4f in the core, each relaxed in both codes, our DFT code's and VASP's gradients at atoms other than the lanthanide and Pt differed by up to a quarter, and small ones and their asymmetries by more.", "Any hyperfine field from the 4f moments of Tb is left out.", "The remaining notes are on the crystal's structure and ground state.", "Tb is calculated as trivalent, with its 4f electrons held in the core, so their moment and levels are left out. Its PAW file is pslibrary's, regenerated with an added f projector that was set by agreement with VASP.", "Without a U, r²SCAN can turn an insulating oxide or halide with moments into a metal.", "The ground state's values with spin–orbit coupling are our DFT code's without it, plus the changes that VASP finds in r²SCAN, since our DFT code can't add it with our PAW files that hold 4f electrons in the core.", "The magnetic orders were compared without spin–orbit coupling, which is strong on Re, and can change which is lowest.", "r²SCAN can give a metal moments that are too large, or that the real one lacks, and can choose the wrong order."], "caution": "Some of these results are doubtful; see the notes after them.", "values": {"sites": {"Ba": {"Vzz_1e21_V_per_m2": -0.14, "asymmetry": 0.0, "isotope": "137Ba", "quadrupole_coupling_size_MHz": 0.794, "highest_NQR_line_MHz": 0.397}, "Tb": {"Vzz_1e21_V_per_m2": null}, "Re": {"Vzz_1e21_V_per_m2": null}, "O": {"Vzz_1e21_V_per_m2": 1.99, "asymmetry": 0.13, "Vzz_axis": "along ⟨100⟩ (towards a neighbouring Re)", "isotope": "17O", "quadrupole_coupling_size_MHz": 1.23, "highest_NQR_line_MHz": 0.369}}}, "structure": {"cell": {"a": 8.405}, "sites": [["Ba", "8c", 0.25, 0.25, 0.25], ["Tb", "4a", 0, 0, 0], ["Re", "4b", 0.5, 0.5, 0.5], ["O", "24e", 0.2665, 0, 0]], "relaxed_in": "r²SCAN", "starting_structure": "a calculated one from the Open Quantum Materials Database"}, "ground_state": {"method": "r²SCAN", "program": "our DFT code", "energy_above_hull_meV_per_atom": 0, "magnetic_order_without_4f_moments": "antiferromagnetic"}, "notes_on_the_results": {"notes": ["In 10²¹ V/m², Vzz comes out as −0.64 (asymmetry 0.00) at Tb. That isn't given as a value, since the 4f electrons are frozen as a round shell, which leaves out their own gradient.", "In 10²¹ V/m², Vzz comes out as −2.48 (asymmetry 0.00) at Re. That isn't given as a value, since this run lacks the harder PAW data that we use for that element.", "Among the atoms of O, Vzz lies along 3 different directions.", "By Löwdin's projections, O's p orbital along the axis of Vzz holds 1.61 electrons, and the two across it 1.68 each on average. These counts move charge from anions to cations, so they compare only between sites with like neighbours, and to about 0.03 electron. In our tests an imbalance of under 0.2 electron followed the gradient poorly.", "At Ba, a coarser mesh of k-points may change the gradient by up to a quarter, or by 0.04 × 10²¹ V/m² where it is small.", "The remaining notes are on the crystal's structure and ground state.", "The Re ions lie on a symmetry axis and, by a rough count from the net moment, may have their d level partly filled. Uniform strains that split it led to no clearly lower state, but no run started from a Jahn–Teller distortion that alternates from ion to ion. So r²SCAN could have missed a gap that needs such a distortion, or an order of the orbitals or charges.", "Spin–orbit coupling takes the ground state's density of states at the Fermi level from 0.41 to 0.29 per eV per atom."]}, "run_times": {"this_property": ["Our DFT code, r²SCAN single point with electric field gradients, 2 runs (20 atoms, spin-polarised): 35 s (338 k-points) and 75 s (864 k-points) on 16 vCPUs (AMD EPYC).", "Our DFT code, r²SCAN single point (20 atoms, 338 k-points, spin-polarised): 46 s on 16 vCPUs (AMD EPYC).", "Together these used 42 vCPU-minutes."]}}